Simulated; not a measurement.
{"material": "amorphous SiO₂/largely crystalline HfO₂ with an oxide layer of 75% Ca and 25% P", "family": "dipole layers between amorphous silica and largely crystalline hafnia", "design": {"dopant": "P", "codopant": "Ca", "share": 75}, "added_cations_1e14_per_cm2": {"Ca": 5.44, "P": 1.81}, "method": "Learned potentials made this structure. NEP89 quenched the two films, and PET-MAD relaxed them, and then, with every mass set to 25 u, melted the middle of the stack at 5000 K, held it at 3200 K for 4.5 ps, cooled it to 1400 K in 9 ps and then to 100 K, and relaxed it. r²SCAN at 500 eV (PAW, Γ point, dipole correction) then relaxed it for up to 12 steps, towards 0.12 eV/Å. Atoms tagged 0 stayed where the potentials put them, and those tagged 2 moved as one body. The undoped stacks' and crystalline oxides' values were calculated beforehand in the DFT code, with the same PAW files. A threshold shift is the vacuum step of a blank, which is the same stack with a layer of HfO₂, less this stack's. In trials with P alone, no chain of bonds joined the silica to the hafnia in 3 of 16 cells. The shift of such a cell is that of two separate faces with the oxide between them, and not of a bonded gate stack.", "check_against_measurements": "This method missed its check: for six elements, differences between mean shifts were 0.32 V off, where 0.25 was allowed and predicting no change gives 0.44. That supports a large change's direction, and not its size. The other quantities are unchecked. No measured shift was compared for Ca. No measured shift was compared for P.", "limits": "There is no silicon channel, gate metal or fixed charge, and the layer was put at the interface by hand. The potentials have no explicit long-range electrostatics. PET-MAD's energies favour large dipoles more than r²SCAN's do, so it probably exaggerates differences between layers. The slab's free faces can set its gap. The melt's height is fixed by an assumed volume for each oxide, which the added thickness mostly repeats.", "note": "This is one small glass. Its step scatters from glass to glass by 0.6 to 1.2 V, depending on the layer, so only the mean of many is a prediction. A state's shares are as the DFT code divides it among the atoms, and another division would give other shares.", "zero_of_the_shifts": "The blank only adds HfO₂ to HfO₂, which should shift nothing, yet its vacuum step lies 0.26 ± 0.05 V from that of the stack with no layer, for an unknown cause. So the zero of these shifts is unsure by about that much, and those from the blank were mostly more negative than the measured ones.", "threshold_shift_of_all_cells_V": {"mean": -0.69, "standard_error": 0.088, "cells": 128, "mean_from_the_stack_with_no_layer": -0.425}, "r2SCAN": {"vacuum_step_hafnia_less_silica_eV": -1.385, "slab_gap_eV": 4.309, "highest_filled_state_shares": {"O": 0.93, "Si": 0.04, "Hf": 0.0, "P": 0.0, "Ca": 0.02}, "lowest_empty_state_shares": {"O": 0.57, "Si": 0.39, "Hf": 0.01, "P": 0.0, "Ca": 0.03}, "threshold_shift_V": 0.637, "largest_force_left_eV_per_angstrom": 0.151, "dopants": {"Ca": {"effective_coordination_number": 4.53, "oxygen_bond_angstrom": 2.323, "share_of_its_oxygens_on_Si": 0.5, "share_of_its_oxygens_on_Hf": 0.38}, "P": {"effective_coordination_number": 3.95, "oxygen_bond_angstrom": 1.541, "share_of_its_oxygens_on_Si": 0.12, "share_of_its_oxygens_on_Hf": 0.25}}, "Si_O_Si_bridges": 44, "oxygens_on_one_Si": 8, "O_O_bonds": 0}, "structure_from_the_learned_potentials": {"cell_angstrom": [10.5, 10.5, 29.0], "elements": "O Si Si O Si Si O O O O O O O O Si Si O Si O O Si O Si O O O O O O O O O Si Si Si Si O Si O O O O O O O O O Si Si Si O O Si O Si Si Si O O Si O Si O O O O O O O O Si O O O O Hf O Hf Hf O O Hf O O Hf O O O O O O O O O Hf O O O O Hf Hf O Hf Hf Hf O O Hf O Hf O O Hf Hf Hf O Hf O Hf Hf O Hf O O O O O O O O O O O O Hf O O Hf O O Hf Hf O O P O Ca O Ca O Ca O Ca O O O P O Ca O Ca O O", "tags": "0011110101001001111010101000011110000011100111111000010001011110000010012121122121112112222211121212122112222122222112121111111221211112222112121111111111111111111", "positions_angstrom": [[3.792, 8.636, 7.752], [7.759, 6.128, 6.019], [9.105, 1.189, 9.517], [9.794, 2.379, 13.57], [0.026, 8.773, 9.034], [1.959, 9.544, 11.281], [2.529, 9.743, 5.823], [4.072, 5.224, 9.928], [0.84, 8.974, 7.626], [9.636, 7.439, 8.946], [9.82, 1.981, 8.155], [0.315, 0.647, 6.135], [1.079, 8.666, 10.253], [5.934, 2.507, 5.729], [5.158, 8.145, 8.494], [9.02, 2.867, 12.229], [9.34, 4.459, 12.23], [3.06, 1.364, 9.207], [6.161, 3.012, 9.953], [5.305, 6.587, 8.111], [0.691, 9.615, 14.171], [7.894, 6.068, 7.63], [3.768, 4.995, 11.507], [7.062, 10.428, 5.683], [4.782, 3.75, 11.975], [6.581, 5.103, 5.571], [7.075, 1.338, 7.881], [5.059, 8.904, 5.446], [7.426, 7.683, 5.61], [5.162, 8.319, 10.112], [3.142, 8.626, 11.84], [2.035, 9.328, 14.932], [8.459, 5.591, 11.414], [0.003, 4.905, 6.158], [1.467, 10.311, 6.908], [2.9, 5.617, 5.952], [6.392, 8.9, 7.751], [5.436, 4.038, 6.036], [2.332, 4.709, 12.044], [5.716, 8.483, 12.655], [7.468, 0.839, 10.043], [0.161, 3.307, 6.005], [8.515, 2.015, 5.832], [6.889, 5.108, 11.613], [0.988, 9.992, 12.551], [9.622, 2.03, 10.885], [2.747, 2.741, 9.868], [9.926, 1.952, 15.186], [6.158, 1.619, 9.151], [7.073, 1.446, 6.262], [10.377, 5.223, 7.757], [4.625, 1.343, 8.46], [3.629, 8.592, 6.116], [8.795, 5.052, 9.897], [6.535, 8.962, 6.112], [9.963, 1.967, 6.535], [4.356, 5.309, 8.376], [0.654, 2.618, 16.044], [9.2, 5.596, 5.437], [6.303, 3.598, 11.47], [2.678, 0.302, 10.508], [4.6, 7.975, 11.658], [9.633, 10.131, 9.423], [1.372, 5.433, 5.484], [4.016, 4.548, 5.365], [2.956, 5.472, 7.578], [5.168, 4.098, 7.652], [2.117, 0.875, 7.982], [0.029, 0.432, 14.926], [3.246, 7.139, 5.544], [9.157, 5.873, 8.61], [7.405, 2.652, 12.232], [4.38, 7.464, 23.635], [0.9, 3.965, 19.887], [0.882, 10.278, 23.59], [6.118, 10.446, 19.43], [4.366, 9.18, 19.94], [0.882, 3.658, 22.1], [4.382, 8.91, 22.113], [2.677, 4.023, 17.927], [6.134, 5.073, 21.618], [2.604, 5.319, 19.475], [0.863, 6.469, 19.822], [6.2, 1.274, 17.715], [4.381, 3.657, 22.102], [6.14, 3.855, 17.972], [8.47, 2.08, 15.917], [6.134, 10.323, 21.628], [0.881, 5.023, 23.575], [7.88, 10.277, 23.589], [7.884, 5.024, 23.575], [2.632, 5.072, 21.619], [7.893, 3.931, 19.941], [7.846, 7.165, 14.467], [2.671, 0.068, 19.521], [7.879, 2.22, 23.631], [7.934, 9.16, 19.885], [7.879, 7.464, 23.634], [5.658, 2.074, 14.282], [6.131, 6.319, 23.205], [8.13, 8.157, 18.08], [4.38, 2.218, 23.633], [0.882, 8.911, 22.115], [0.852, 2.68, 18.231], [7.942, 2.559, 18.119], [2.632, 2.543, 21.818], [9.632, 7.797, 21.823], [7.882, 8.91, 22.114], [9.63, 10.323, 21.633], [6.13, 5.121, 19.528], [6.131, 7.796, 21.822], [2.631, 10.324, 21.631], [9.631, 6.318, 23.205], [9.63, 1.076, 23.214], [2.631, 6.319, 23.205], [0.959, 9.193, 20.026], [9.568, 5.345, 19.41], [0.882, 2.22, 23.63], [9.688, 0.164, 19.578], [6.131, 1.072, 23.212], [0.939, 1.239, 19.804], [0.897, 7.941, 18.425], [9.704, 1.491, 18.064], [4.459, 1.185, 19.633], [9.584, 3.981, 17.994], [4.34, 3.905, 19.94], [7.829, 1.194, 19.66], [9.631, 2.544, 21.819], [4.386, 10.276, 23.587], [9.737, 6.818, 17.904], [4.383, 5.023, 23.575], [7.623, 6.428, 19.142], [4.524, 6.385, 19.244], [2.577, 1.46, 17.952], [4.25, 7.906, 17.916], [9.632, 5.072, 21.618], [6.13, 2.544, 21.819], [7.88, 3.659, 22.1], [2.632, 7.798, 21.823], [4.609, 7.026, 16.209], [4.416, 2.613, 18.186], [2.631, 1.074, 23.213], [6.118, 8.906, 17.992], [0.882, 7.464, 23.634], [8.463, 8.518, 14.672], [4.402, 6.407, 12.116], [2.366, 0.915, 15.727], [8.135, 8.967, 16.133], [7.61, 9.071, 11.6], [9.832, 9.309, 18.095], [1.983, 2.589, 11.939], [2.412, 6.67, 17.83], [6.862, 0.592, 15.404], [8.596, 7.134, 11.621], [4.556, 4.405, 14.621], [4.111, 2.525, 16.162], [4.424, 2.862, 14.642], [2.611, 9.216, 17.959], [3.052, 5.358, 16.038], [7.95, 9.683, 13.805], [5.711, 6.562, 14.159], [3.149, 2.322, 13.949], [10.026, 8.441, 14.395]]}, "structure_after_r2SCAN": {"cell_angstrom": [10.5, 10.5, 29.0], "elements": "O Si Si O Si Si O O O O O O O O Si Si O Si O O Si O Si O O O O O O O O O Si Si Si Si O Si O O O O O O O O O Si Si Si O O Si O Si Si Si O O Si O Si O O O O O O O O Si O O O O Hf O Hf Hf O O Hf O O Hf O O O O O O O O O Hf O O O O Hf Hf O Hf Hf Hf O O Hf O Hf O O Hf Hf Hf O Hf O Hf Hf O Hf O O O O O O O O O O O O Hf O O Hf O O Hf Hf O O P O Ca O Ca O Ca O Ca O O O P O Ca O Ca O O", "tags": "0011110101001001111010101000011110000011100111111000010001011110000010012121122121112112222211121212122112222122222112121111111221211112222112121111111111111111111", "positions_angstrom": [[3.792, 8.636, 7.752], [7.759, 6.128, 6.019], [9.131, 1.153, 9.474], [10.213, 2.303, 13.287], [0.048, 8.741, 9.025], [2.13, 9.435, 11.133], [2.529, 9.743, 5.823], [4.012, 5.15, 9.913], [0.84, 8.974, 7.626], [9.622, 7.431, 8.95], [9.82, 1.981, 8.155], [0.315, 0.647, 6.135], [1.147, 8.579, 10.187], [5.934, 2.507, 5.729], [5.158, 8.145, 8.494], [9.261, 2.863, 12.09], [9.558, 4.463, 12.141], [3.097, 1.297, 9.203], [6.282, 3.01, 9.941], [5.305, 6.587, 8.111], [0.909, 9.464, 13.89], [7.894, 6.068, 7.63], [3.872, 4.91, 11.511], [7.062, 10.428, 5.683], [4.924, 3.702, 11.918], [6.581, 5.103, 5.571], [7.075, 1.338, 7.881], [5.059, 8.904, 5.446], [7.426, 7.683, 5.61], [5.246, 8.303, 10.103], [3.206, 8.445, 11.779], [2.208, 8.997, 14.636], [8.576, 5.568, 11.405], [0.003, 4.905, 6.158], [1.467, 10.311, 6.908], [2.9, 5.617, 5.952], [6.392, 8.9, 7.751], [5.436, 4.038, 6.036], [2.518, 4.64, 12.254], [5.849, 8.4, 12.6], [7.497, 0.799, 10.021], [0.161, 3.307, 6.005], [8.515, 2.015, 5.832], [7.032, 5.054, 11.745], [1.216, 10.039, 12.354], [9.75, 2.01, 10.752], [2.716, 2.601, 9.973], [10.318, 1.819, 14.893], [6.171, 1.61, 9.154], [7.073, 1.446, 6.262], [10.377, 5.223, 7.757], [4.625, 1.343, 8.46], [3.629, 8.592, 6.116], [8.76, 5.022, 9.869], [6.535, 8.962, 6.112], [9.963, 1.967, 6.535], [4.356, 5.309, 8.376], [1.105, 2.461, 15.647], [9.2, 5.596, 5.437], [6.462, 3.533, 11.483], [2.953, 0.065, 10.325], [4.701, 7.894, 11.647], [9.651, 10.087, 9.419], [1.372, 5.433, 5.484], [4.016, 4.548, 5.365], [2.956, 5.472, 7.578], [5.168, 4.098, 7.652], [2.117, 0.875, 7.982], [0.302, 0.262, 14.691], [3.246, 7.139, 5.544], [9.157, 5.873, 8.61], [7.665, 2.651, 12.162], [4.902, 7.268, 23.122], [1.462, 3.777, 19.39], [1.404, 10.082, 23.077], [6.628, 10.227, 18.947], [4.855, 8.986, 19.446], [1.404, 3.462, 21.587], [4.904, 8.714, 21.6], [3.23, 3.82, 17.347], [6.656, 4.877, 21.105], [3.127, 5.102, 18.933], [1.363, 6.274, 19.295], [6.762, 1.055, 17.319], [4.903, 3.461, 21.589], [6.636, 3.64, 17.467], [8.834, 2.007, 15.536], [6.656, 10.127, 21.115], [1.403, 4.827, 23.062], [8.401, 10.081, 23.076], [8.406, 4.828, 23.062], [3.154, 4.876, 21.106], [8.39, 3.743, 19.443], [8.129, 7.081, 14.365], [3.176, -0.13, 19.038], [8.401, 2.023, 23.118], [8.443, 8.943, 19.372], [8.401, 7.268, 23.12], [5.831, 1.702, 13.523], [6.652, 6.123, 22.692], [8.621, 7.975, 17.57], [4.901, 2.022, 23.12], [1.404, 8.715, 21.602], [1.348, 2.494, 17.782], [8.433, 2.365, 17.706], [3.154, 2.347, 21.305], [10.154, 7.601, 21.31], [8.403, 8.714, 21.601], [10.152, 10.127, 21.12], [6.624, 4.918, 19.013], [6.652, 7.6, 21.309], [3.153, 10.128, 21.118], [10.152, 6.122, 22.692], [10.152, 0.88, 22.701], [3.153, 6.123, 22.692], [1.489, 8.988, 19.509], [10.057, 5.188, 18.903], [1.403, 2.024, 23.116], [10.195, -0.037, 19.076], [6.653, 0.876, 22.699], [1.425, 1.039, 19.338], [1.395, 7.748, 17.906], [10.199, 1.303, 17.58], [4.97, 0.992, 19.141], [10.103, 3.808, 17.537], [4.843, 3.707, 19.426], [8.358, 0.983, 19.236], [10.152, 2.348, 21.306], [4.907, 10.08, 23.074], [10.23, 6.64, 17.383], [4.904, 4.827, 23.062], [8.119, 6.219, 18.608], [5.032, 6.179, 18.719], [3.058, 1.293, 17.53], [4.733, 7.699, 17.402], [10.154, 4.876, 21.104], [6.651, 2.348, 21.306], [8.402, 3.463, 21.587], [3.154, 7.602, 21.31], [5.002, 6.819, 15.696], [4.925, 2.379, 17.682], [3.153, 0.878, 22.7], [6.585, 8.667, 17.519], [1.403, 7.268, 23.121], [8.725, 8.462, 14.331], [4.564, 6.313, 12.057], [2.762, 0.48, 15.461], [8.537, 9.046, 15.757], [7.608, 9.041, 11.301], [10.34, 9.112, 17.59], [1.958, 2.536, 12.02], [2.898, 6.472, 17.325], [7.111, 0.543, 15.011], [8.656, 7.115, 11.57], [4.887, 3.91, 14.558], [4.815, 1.699, 15.703], [4.728, 2.406, 14.275], [3.128, 9.061, 17.423], [3.298, 5.24, 15.413], [8.17, 9.562, 13.42], [6.156, 6.314, 13.819], [3.329, 2.007, 13.762], [10.247, 8.304, 13.958]]}, "run_times": ["melt and quench of 2 cells with the learned potential PET-MAD, 64 runs (163 atoms): 2,156 to 5,299 s each on 4 vCPUs (AMD EPYC, Intel Xeon).", "r²SCAN relaxation, 128 runs (163 atoms): 114 to 1,486 s each on 16 vCPUs (AMD EPYC, Intel Xeon).", "HSE06 single point, 4 runs (163 atoms): 415 to 686 s each on 16 vCPUs (AMD EPYC, Intel Xeon)."]}